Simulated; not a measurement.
{"formula": "Bi6SnSe10", "space_group": "R-3m", "property": "Bader charges", "method": {"name": "r²SCAN+rVV10, with Bader's analysis of the density", "program": "our DFT code", "known_error": "In our tests on over 100 crystals, our DFT code's and VASP's mean charges of an element differed by 0.01 e in the median, and by about 0.3 e at most, in perchlorates, where our DFT code's match a calculation with all the electrons."}, "notes": ["Sites are numbered by element in the order of the structure's list, and are given only where an element's atoms differ by 0.05 e or more.", "A Bader charge is not an oxidation state: in a salt it's usually smaller, and in an alloy it also counts how the atoms share the space.", "Our own script averages the atoms' charges, and gives any maximum of the density on a bond between two like atoms of a non-metal or metalloid to those atoms.", "The values leave out spin–orbit coupling.", "The remaining notes are on the crystal's structure and ground state.", "Without spin–orbit coupling, the gap in r²SCAN+rVV10 of a compound of Pb, Bi or Po can be far wider than the real one, as it is in PbTe and Bi₂Te₃.", "With spin–orbit coupling a gap in r²SCAN+rVV10 is usually too narrow, so it needn't be nearer the real one than the gap without."], "values": {"mean_charges_e": {"Bi": 1.1, "Sn": 0.96, "Se": -0.75}, "charges_of_unlike_sites_e": {"Se1": -0.65, "Se2": -0.9, "Se3": -0.66, "Se4": -0.91, "Se5": -0.66}, "mean_basin_volumes_Å3": {"Bi": 24.3, "Sn": 23.0, "Se": 32.0}}, "structure": {"cell": {"a": 4.154, "c": 98.286}, "sites": [["Bi", "6c", 0, 0, 0.2359], ["Bi", "6c", 0, 0, 0.2956], ["Bi", "6c", 0, 0, 0.4701], ["Sn", "3a", 0, 0, 0], ["Se", "6c", 0, 0, 0.0534], ["Se", "6c", 0, 0, 0.1171], ["Se", "6c", 0, 0, 0.1808], ["Se", "6c", 0, 0, 0.3512], ["Se", "6c", 0, 0, 0.415]], "relaxed_in": "r²SCAN+rVV10", "starting_structure": "a guess, made by putting other elements into another crystal's structure, and relaxing or resizing it with learned potentials"}, "ground_state": {"method": "r²SCAN+rVV10", "program": "our DFT code", "energy_above_hull_meV_per_atom": 4, "magnetic_order": "none"}, "run_times": {"this_property": ["Our DFT code, r²SCAN+rVV10 single point with Bader charges (17 atoms, 100 k-points): 22 s on 16 vCPUs (AMD EPYC)."]}}